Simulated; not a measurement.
{"formula": "C12H18N8O2", "space_group": "P-1", "property": "spin–orbit splittings at the band edges", "method": {"name": "r²SCAN with spin–orbit coupling", "program": "dft", "known_error": "In our tests on 11 semiconductors with no atom heavier than tellurium, r²SCAN's split-off energies were typically 5% under the measured ones (in Carrier and Wei, arXiv:cond-mat/0403409), while its gaps are usually too narrow, and its spin splittings have had only one test against measurement (Sakano et al., arXiv:1205.3005)."}, "notes": ["The bands, and so the gap, were made self-consistent with spin–orbit coupling, with no atom moved.", "The crystal has an inversion, which with time reversal keeps every level twofold, so no band's spins are split.", "Coordinates of k are in the reciprocal axes of the conventional cell.", "The remaining notes are on the crystal's structure and ground state.", "In a crystal of molecules, the gap in r²SCAN+rVV10 was typically 35 to 45% narrower than by G₀W₀ in our tests."], "structure": {"cell": {"a": 7.532, "b": 7.278, "c": 7.849, "alpha": 97.68, "beta": 108.3, "gamma": 113.17}, "sites": [["C", "2i", 0.0312, 0.3854, 0.2579], ["C", "2i", 0.0492, 0.302, 0.0902], ["C", "2i", 0.0733, 0.0738, 0.5989], ["C", "2i", 0.1185, 0.7848, 0.0848], ["C", "2i", 0.2453, 0.3184, 0.1053], ["C", "2i", 0.3033, 0.1257, 0.6532], ["H", "2i", 0.0274, 1.0036, 0.7031], ["H", "2i", 0.0587, 0.2182, 0.6155], ["H", "2i", 0.1666, 0.5702, 0.6327], ["H", "2i", 0.2826, 0.6847, 0.8732], ["H", "2i", 0.3275, 0.3242, 0.4814], ["H", "2i", 0.3251, -0.0138, 0.6516], ["H", "2i", 0.3492, 0.1096, 0.4034], ["H", "2i", 0.3986, 0.2361, 0.7934], ["H", "2i", 0.4495, 0.6923, 0.4185], ["O", "2i", 0.1899, 0.4682, 0.4141], ["N", "2i", 0.1535, 0.6267, 0.7521], ["N", "2i", 0.2596, 0.8553, 0.2311], ["N", "2i", 0.3885, 0.2238, 0.522], ["N", "2i", 0.4107, 0.3331, 0.1253]], "relaxed_in": "r²SCAN+rVV10", "starting_structure": "a measured one from the Crystallography Open Database"}, "values": {"r²SCAN_gap_without_the_coupling_eV": 4.1, "r²SCAN_gap_with_the_coupling_eV": 4.1, "valence_top_at": "near k = (−0.29, 0.17, 0.42)", "conduction_bottom_at": "zone-boundary point k = (0, 0.5, −0.5)", "valence_spin_splitting_meV": 0, "valence_spin_splitting_coefficient_α_eV_Å": 0, "conduction_spin_splitting_meV": 0, "conduction_spin_splitting_coefficient_α_eV_Å": 0}, "ground_state": {"method": "r²SCAN+rVV10", "program": "dft", "energy_above_hull_meV_per_atom": 170, "magnetic_order": "none"}, "notes_on_the_results": {"notes": ["Without the coupling, neither edge is a threefold level that lies clear of the other bands, so no split-off energy is given."]}, "run_times": {"this_property": ["r²SCAN single point, 2 runs (40 atoms): 7 s (36 k-points) and 12 s (120 k-points) on 16 vCPUs (AMD EPYC).", "r²SCAN single point with band energies, 3 runs (40 atoms, 36 k-points): from 8 s (bands at 45 k-points) to 10 s (bands at 126 k-points) on 16 vCPUs (AMD EPYC), summing to 27 s.", "r²SCAN+SOC single point with band energies (40 atoms, 36 k-points, with a search for the band edges over many further k-points): 19 s on 16 vCPUs (AMD EPYC).", "Together these used 17 vCPU-minutes."]}}